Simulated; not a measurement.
{"material": "amorphous GeO₂", "defect": "As in place of Ge", "method": "These results are calculated by density functional theory, in the hybrid HSE06 unless a key names another functional. The film is modelled by 6 periodic cells, with no surface, which were chosen from 11 for a low energy and a wide gap. First the learned potential PET-MAD-S 1.6 quenched them from the melt at about 60 K/ps, with springs to keep hot anions from pairing. r²SCAN then aged each by keeping whichever of over 100 local disturbances lowered it, and r²SCAN+rVV10 relaxed it to zero stress. Plain r²SCAN then relaxed its atoms once more. Each site is a random Ge atom of a cell. The film only relaxes about the defect, and isn't melted or annealed with it, so an impurity that was there during growth may be bonded otherwise. Our plane-wave PAW DFT code relaxed each charge at fixed volume and spin, first in r²SCAN (500 eV) from distorted starts and from the neighbouring charges' structures, and then in HSE06 (450 eV) from the best of those, at the k-point (¼, ¼, ¼), with Γ too for the band edges. Spin–orbit coupling and zero-point motion are left out. Charged cells have Kumagai and Oba's correction, and vertical levels that of Gake et al., both in our own code, with the film's dielectric constants from perturbation theory in r²SCAN, at Γ in one to three of its cells.", "known_error": "In our tests, mostly on vacancies, H and main-group guests in oxides and nitrides, a site's thermodynamic level in HSE06 moved by 0.05 eV in VASP at the same structures (root mean square), by 0.2 in a cell four times as large, and by 0.2 with 60% more starts, which moved a mean of six sites by 0.1. Most hardly moved, and a few by 1 eV or more. Those starts moved HSE06's vertical levels by 0.4 eV, and formation energies in both HSE06 and r²SCAN by 0.2, apart from two sites in Si₃N₄. Where we compared them, HSE06's gaps of such cells lay from about 1.5 eV under measured ones (SiO₂ and AlN) to about 1 over (Nb₂O₅), so whether a level near an edge is in a real film's gap isn't settled.", "check_against_measurements": "In HSE06, eleven vertical levels in amorphous oxides were 0.9 eV from measured absorption, photoemission and detrapping energies (root mean square), which misses our bar of 0.6, though an absorption also has the attraction that these leave out. The error in a change was 1.2 eV, against 2.1 for predicting none. HSE06's thermodynamic levels in two silicate glasses failed against redox potentials in melts: under 80% of pairs were in order, and changes were worse than predicting none. A melt compensates each charge and these cells don't, and the errors follow the defect's charge, by about 1 eV for each unit.", "definitions": "A level is the Fermi level at which two relaxed charges are equal in energy, whatever barrier lies between them. A vertical level keeps the atoms of its first charge, and has no attraction between electron and hole. Each method's edges are its own highest filled and lowest empty levels of the same cell with nothing added. They can be tail states, and they and the film's own traps can lie on the miscoordinated atoms that a fast quench leaves. U is the level at which a charge gains an electron less that at which it loses one. It is given only at sites where every carrier is on or beside the defect, and the spin on the As changes in both steps with no bond between anions made or broken, so its mean needn't be the difference of the mean levels. A carrier counts as spread if under about half of it lies in a sphere of 15 atoms' volume. So small a cell can't hold a shallow, hydrogen-like state. A state with no unpaired electron is spin-restricted. Each method has its own state of each charge, which is the lowest that it found, except that one with a spread carrier has to be 0.7 eV lower to count, and one with a carrier trapped elsewhere 0.5 eV. Charges that weren't tried can be lower, as the film itself can trap further carriers. A bond is any contact within 0.45 Å of the covalent radii's sum that no third atom bridges at over 80°. Formation energies have the Fermi level at the method's own valence edge, and exchange atoms with black As and Ge. They leave out what the glass itself gained, where undoing the defect shows a gain. If the As held all the change, its formal valence would be the charge plus 4.", "charges_tried": ["+1", "0", "−1"], "sites": 6, "levels": [{"charges": "+1/0", "above_valence_edge_in_hse06_ev": {"mean": 3.98, "standard_deviation": 0.13, "sites": 6}, "below_conduction_edge_in_hse06_ev": {"mean": 1.25, "standard_deviation": 0.1, "sites": 6}, "above_valence_edge_by_site_in_hse06_ev": [4.13, 4.04, 3.88, 4.06, 3.97, 3.77], "above_valence_edge_in_r2scan_ev": {"mean": 2.93, "standard_deviation": 0.17, "sites": 6}}, {"charges": "0/−1", "above_valence_edge_in_hse06_ev": {"mean": 3.02, "standard_deviation": 0.65, "sites": 6}, "below_conduction_edge_in_hse06_ev": {"mean": 2.21, "standard_deviation": 0.73, "sites": 6}, "above_valence_edge_by_site_in_hse06_ev": [2.44, 2.69, 3.49, 3.52, 2.21, 3.77], "above_valence_edge_in_r2scan_ev": {"mean": 2.13, "standard_deviation": 0.63, "sites": 6}}, {"charges": "+1/−1", "above_valence_edge_in_hse06_ev": {"mean": 3.5, "standard_deviation": 0.29, "sites": 6}, "below_conduction_edge_in_hse06_ev": {"mean": 1.73, "standard_deviation": 0.37, "sites": 6}, "above_valence_edge_by_site_in_hse06_ev": [3.28, 3.37, 3.68, 3.79, 3.09, 3.77], "above_valence_edge_in_r2scan_ev": {"mean": 2.53, "standard_deviation": 0.3, "sites": 6}}], "vertical_levels": [{"from_charge": "0", "to_charge": "+1", "above_valence_edge_in_hse06_ev": {"mean": 1.25, "standard_deviation": 0.46, "sites": 6}, "below_conduction_edge_in_hse06_ev": {"mean": 3.97, "standard_deviation": 0.44, "sites": 6}, "above_valence_edge_by_site_in_hse06_ev": [1.5, 1.56, 1.33, 1.44, 0.34, 1.36]}, {"from_charge": "0", "to_charge": "−1", "above_valence_edge_in_hse06_ev": {"mean": 5.0, "standard_deviation": 0.63, "sites": 6}, "below_conduction_edge_in_hse06_ev": {"mean": 0.23, "standard_deviation": 0.62, "sites": 6}, "above_valence_edge_by_site_in_hse06_ev": [5.35, 5.18, 5.31, 5.26, 3.72, 5.17], "notes_on_hse06": ["At 3 of the 6 sites it lies within the conduction band."]}, {"from_charge": "−1", "to_charge": "0", "above_valence_edge_in_hse06_ev": {"mean": 1.2, "standard_deviation": 0.63, "sites": 6}, "below_conduction_edge_in_hse06_ev": {"mean": 4.03, "standard_deviation": 0.69, "sites": 6}, "above_valence_edge_by_site_in_hse06_ev": [0.83, 0.84, 0.77, 1.28, 1.05, 2.43]}], "u_by_charge_in_hse06_ev": {"0": {"mean": -0.96, "standard_deviation": 0.74, "sites": 6}}, "states_in_hse06": [{"charge": "+1", "sites_where_it_is_the_lowest_of_the_charges_tried_somewhere_in_the_gap": 6, "sites_by_unpaired_electrons": {"0": 6}, "bonds_of_the_added_As": {"O": {"mean_number": 4.0, "mean_length_angstrom": 1.68}}, "formation_energy_in_r2scan_ev": {"mean": -0.24, "standard_deviation": 0.07, "sites": 6}}, {"charge": "0", "sites_by_where_its_carriers_lie": {"on or beside the defect": 6}, "sites_where_it_is_the_lowest_of_the_charges_tried_somewhere_in_the_gap": 0, "sites_by_unpaired_electrons": {"1": 6}, "sites_by_element_with_most_spin": {"As": 6}, "spin_on_the_added_As_where_the_state_has_unpaired_electrons": {"mean": 0.37, "standard_deviation": 0.03, "sites": 6}, "bonds_of_the_added_As": {"O": {"mean_number": 3.8, "mean_length_angstrom": 1.79}}, "formation_energy_in_r2scan_ev": {"mean": 2.69, "standard_deviation": 0.17, "sites": 6}}, {"charge": "−1", "sites_by_where_its_carriers_lie": {"on or beside the defect": 6}, "sites_where_it_is_the_lowest_of_the_charges_tried_somewhere_in_the_gap": 6, "sites_by_unpaired_electrons": {"0": 6}, "bonds_of_the_added_As": {"O": {"mean_number": 3.2, "mean_length_angstrom": 1.81}}, "formation_energy_in_r2scan_ev": {"mean": 4.82, "standard_deviation": 0.55, "sites": 6}}], "film": {"cells": 6, "atoms_in_a_cell": {"Ge": 36, "O": 72}, "atoms_of_all_its_cells_by_number_of_bonds_in_r2scan": {"Ge": {"4": 215, "5": 1}, "O": {"2": 431, "3": 1}}, "density_in_r2scan_rvv10_g_per_cm3": 3.62, "static_dielectric_constant_in_r2scan": 5.36, "electronic_dielectric_constant_in_r2scan": 2.6, "gap_in_hse06_ev": 5.22, "gap_in_r2scan_ev": 3.94, "cells_found_to_trap_one_hole_stably_with_nothing_added_in_hse06": "6 of 6", "level_of_that_hole_above_valence_edge_in_hse06_ev": {"mean": 0.5, "standard_deviation": 0.11, "sites": 6}, "cells_found_to_trap_one_electron_stably_with_nothing_added_in_hse06": "1 of 6"}, "run_times": ["a batch of r²SCAN relaxations in our DFT code, 73 runs (108 atoms): 17 to 1,144 s each on 16 vCPUs (AMD EPYC, Intel Xeon).", "a batch of r²SCAN single points in our DFT code, 6 runs (108 atoms): 11 to 20 s each on 16 vCPUs (AMD EPYC).", "a batch of HSE06 relaxations in our DFT code, 30 runs (108 atoms): 93 to 591 s each on 16 vCPUs (AMD EPYC).", "a batch of HSE06 single points in our DFT code, 12 runs (108 atoms): 38 to 646 s each on 16 vCPUs (AMD EPYC)."]}